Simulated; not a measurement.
{"formula": "Mn2P2O7", "space_group": "C2/m", "property": "relaxed structure and ground state", "method": {"name": "r²SCANh", "program": "dft", "in_general": "The crystal is relaxed with density functional theory in a plane-wave PAW code, using r²SCANh, a hybrid of r²SCAN with a tenth of exact exchange, with spin. DFT starts from a learned potential's guess (PET-MAD or PET-OMat) where that lies near the starting structure, and from the starting structure too where the guess goes far. A few collinear magnetic orders are tried wherever a moment survives, and the relaxation keeps the starting symmetry unless such an order lowers it. All this is at 0 K, for perfectly ordered crystals, without zero-point energy, spin–orbit coupling, a Hubbard U or long-range dispersion forces. Here r²SCAN relaxes each crystal first and searches its magnetic orders. r²SCANh then relaxes it again on a coarser k-mesh, and its energy is corrected to the usual mesh by the change that r²SCAN shows between the two. That leaves an error of about 2 meV per atom in an insulator, and up to 20 in a metal. Where both functionals give a crystal no moments and a gap of over 0.15 eV, and r²SCAN shows that the coarser mesh displaces its structure, that is corrected in the same way."}, "values": {"volume_Å3_per_atom": 11.41, "density_g_per_cm3": 3.75, "formation_energy_eV_per_atom": -2.426, "band_gap_eV": 4.86, "least_direct_gap_eV": 4.87, "magnetic_order": "antiferromagnetic", "net_spin_moment_μB_per_formula_unit": 0.0, "largest_atomic_spin_moment_μB": 4.25}, "structure": {"cell": {"a": 6.62, "b": 8.557, "c": 4.544, "beta": 102.72}, "sites": [["Mn", "4g", 0, 0.309, 0], ["P", "4i", 0.2165, 0, 0.4085], ["O", "2c", 0, 0, 0.5], ["O", "4i", 0.3735, 0, 0.7072], ["O", "8j", 0.2256, 0.1473, 0.225]], "relaxed_in": "r²SCANh", "starting_structure": "a calculated one from the Materials Project", "before_relaxation": {"space_group": "C2/m", "cell": {"a": 6.617, "b": 8.546, "c": 4.537, "beta": 102.53}, "sites": [["Mn", "4g", 0, 0.3089, 0], ["P", "4i", 0.2167, 0, 0.4089], ["O", "2c", 0, 0, 0.5], ["O", "4i", 0.3733, 0, 0.7079], ["O", "8j", 0.2259, 0.1477, 0.2252]]}}, "notes_on_the_results": {"notes": ["Relaxed Mn₂P₂O₇: space group C2/m, 11 atoms in the primitive cell, 11.41 Å³ per atom, 3.75 g/cm³", "Neighbours: Mn has 6 O (2 at 2.13, 2 at 2.16 and 2 at 2.30 Å). P has 4 O (3 at 1.52 and 1 at 1.58 Å). O1 has 2 P at 1.58 Å (180° apart). O2 has 1 P at 1.52 Å and 2 Mn at 2.16 Å. O3 has 1 P at 1.52 Å and 2 Mn at 2.13 and 2.30 Å. The shortest Mn–Mn distance is 3.27 Å.", "Formation energy: −2.426 eV per atom, from antiferromagnetic δ-Mn (space group Im-3m, not its usual form), black P (space group Cmce; measured enthalpies start from red P or else from white P, which lies higher) and O₂ molecules.", "Magnetism: antiferromagnetic, with no net moment. Spins are opposed in all of the Mn–Mn pairs at 3.27 Å and in none at 3.46 Å. The spins form alternating (011) layers, 2.0 Å apart. The moments within atomic spheres, whose radii are about 0.4 of each atom's shortest bond and so grow with it, are Mn ±4.25, O3 ±0.04 μB. r²SCAN searched the magnetic orders from 12 collinear starts, and its best with opposed spins was then relaxed in r²SCANh, as were parallel spins. In r²SCANh it lies 3.3 meV per Mn below them. In r²SCAN itself, the best order with opposed spins lies 5.0 meV per Mn below parallel spins.", "r²SCAN had relaxed the crystal to 11.46 Å³ per atom.", "Band gap (r²SCANh): 4.86 eV, indirect. The least direct gap is 4.87 eV. That is in the zone of the magnetic cell, which is twice as large as the crystal's primitive cell and folds its bands. On this structure r²SCAN's gap is 3.61 eV, and direct."]}, "run_times": {"this_calculation": ["r²SCAN single point, 12 runs (spin-polarised): from 5 s (11 atoms, 48 k-points, light settings) to 12 s (11 atoms, 80 k-points) on 4 vCPUs (Intel Xeon), summing to 1.8 min.", "r²SCAN single point, 8 runs (spin-polarised): from 6 s (22 atoms, 32 k-points, light settings) to 20 s (22 atoms, 144 k-points) on 16 vCPUs, summing to 80 s.", "r²SCAN relaxation (11 atoms, 80 k-points, spin-polarised, 6 steps): 6 s on 16 vCPUs (AMD EPYC).", "r²SCANh single point, 2 runs (spin-polarised): 22 s (11 atoms, 24 k-points) and 24 s (22 atoms, 12 k-points) on 16 vCPUs (Intel Xeon).", "PBEsol+U single point, 2 runs (spin-polarised): 5 s (11 atoms, 24 k-points) and 8 s (22 atoms, 12 k-points) on 4 vCPUs (Intel Xeon).", "r²SCANh single point, 2 runs (spin-polarised): 31 s (11 atoms, 24 k-points) and 2.5 min (22 atoms, 12 k-points) on 16 vCPUs (Intel Xeon).", "r²SCANh relaxation, 2 runs (spin-polarised): 24 s (11 atoms, 24 k-points, 5 steps) and 59 s (22 atoms, 12 k-points, 4 steps) on 16 vCPUs.", "r²SCAN single point with band energies, 2 runs (22 atoms, 144 k-points, spin-polarised): 18 s (bands at 38 k-points) and 25 s (bands at 101 k-points) on 16 vCPUs (Intel Xeon).", "r²SCANh single point with band energies (22 atoms, 24 k-points, bands at 5 k-points, spin-polarised): 34 s on 16 vCPUs (AMD EPYC).", "Together these used 2.2 vCPU-hours."]}}